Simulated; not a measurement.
{"formula": "Tl6WO12", "space_group": "R-3", "property": "orbital make-up of the electronic states", "method": {"name": "r²SCAN, with Löwdin's projections of the states", "program": "our DFT code", "known_error": "In our tests on 61 crystals, our DFT code and VASP agreed within 0.05 eV on a centre and 1 point on a share nine times in ten, but another choice of orbitals often changes a share by 10 to 60% of itself, and typically moves a centre by 0.1 eV, or by 0.3 for an early metal's d and 0.7 for a metal's p."}, "notes": ["Our DFT code projects the states on free atoms' orbitals, made orthogonal by Löwdin's method, and our own script averages over energy, so counts and shares are approximate.", "A shell's centre is the mean energy of the middle 80% of its filled states, over all its element's atoms, and its marks are the means around their 10% and 90% points. Its count includes its share of the bonds, so a formally empty shell has one too.", "What a shell has below the lowest energy that is counted, as in the 2s bands of N, O and F, is left out, so its count can be short.", "Energies are from the valence-band top, and states are counted down to −12 eV, or −17 for Tl 6s. A shell may have gaps between its marks, so its centre is a mean and needn't be a level. Weight in a distant band can pull a mark far out, and the centre too.", "The shares of the highest filled and the lowest empty state are means over any states that are degenerate with them. Those within 0.3 eV can differ, since a flatter band nearby can outweigh that state.", "The rest of the states lies in shells that aren't named, such as most elements' outer s, or in no orbital, as between the atoms. Most metals' empty p shells aren't projected on, so their neighbours' counts and shares take in part of that weight.", "These states are calculated without spin–orbit coupling, which would split Tl 6p and W 5d."], "structure": {"cell": {"a": 9.77, "c": 9.399}, "sites": [["Tl", "18f", 0.0415, 0.2555, 0.6516], ["W", "3a", 0, 0, 0], ["O", "18f", 0.0199, 0.2225, 0.3969], ["O", "18f", 0.0247, 0.1748, 0.8861]], "relaxed_in": "r²SCAN", "starting_structure": "a calculated one from the Materials Project"}, "values": {"filled_shells": {"Tl 6s": {"electrons_per_atom": 0.8, "centre_eV": -5.11, "lower_mark_eV": -5.9, "upper_mark_eV": -2.8}, "Tl 6p": {"electrons_per_atom": 0.7, "centre_eV": -2.86, "lower_mark_eV": -5.7, "upper_mark_eV": -1.2}, "W 5d": {"electrons_per_atom": 3.0, "centre_eV": -3.84, "lower_mark_eV": -5.6, "upper_mark_eV": -1.8}, "O 2p": {"electrons_per_atom": 4.9, "centre_eV": -2.09, "lower_mark_eV": -5.6, "upper_mark_eV": -0.3}}, "shares_within_0.3_eV_of_the_valence_band_top_percent": {"O 2p": 94, "Tl 6p": 1, "the rest": 5}, "shares_within_0.3_eV_of_the_conduction_band_bottom_percent": {"Tl 6s": 48, "O 2p": 25, "Tl 6p": 3, "the rest": 25}, "shares_of_the_highest_filled_state_percent": {"O 2p": 93, "the rest": 7}, "shares_of_the_lowest_empty_state_percent": {"Tl 6s": 52, "O 2p": 19, "Tl 6p": 1, "the rest": 27}}, "ground_state": {"method": "r²SCAN", "program": "our DFT code", "energy_above_hull_meV_per_atom": 0, "magnetic_order": "none"}, "notes_on_the_results": {"notes": ["The remaining notes are on the crystal's structure and ground state.", "At its size, the gap in r²SCAN is typically 20 to 40% too narrow, by our tests, and can be under half the real one."]}, "run_times": {"this_property": ["Our DFT code, r²SCAN single point with density of states (19 atoms, 5×5×5 k-mesh, 9×9×9 k-mesh for the density of states): 22 s on 16 vCPUs (Intel Xeon)."]}}